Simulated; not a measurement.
{"formula": "RbOsO3", "space_group": "P6_3/mmc", "property": "Mössbauer parameters", "of": {"nucleus": "189Os"}, "method": {"name": "r²SCAN", "program": "dft", "known_error": "These runs use the DFT code's usual PAW data, as the ground state did."}, "notes": ["The parameters are for atoms at rest. Velocities are for the γ ray of 36.2 keV. The coupling is eQVzz, for the ground level's tabulated quadrupole moment Q of +860 mb (Stone, IAEA, INDC(NDS)-0833, 2021).", "The hyperfine field rests on the calculated magnetic order, leaves out its orbital and dipolar parts, which can be as large, and isn't given as a value. It has hardly been tested at this nucleus, and may be several times off.", "The isomer shift is against a source of ¹⁸⁹Ir, from the density at the nucleus by a straight line that is fitted to the measured shifts of 5 sites. So few sites, none of them in an alloy, make the known error itself unsure, and three of them are complex ions, which we calculated in salts of our own choice. We haven't compared this nucleus's calculated couplings with measured ones.", "Spin–orbit coupling is left out, which can move the gradients at and beside Os. In our tests it moved some heavy elements' by next to nothing, and Bi's in Bi₂Se₃ by over half.", "The gradients are those of the magnetic state, whose order, uneven filling of the orbitals or slight distortion can give a site a gradient or an asymmetry that the structure's symmetry forbids.", "The gradient at Os depends on how its open d shell is filled, which spin–orbit coupling, left out here, can change. In our tests on four salts of Fe with nearly degenerate d orbitals, the splittings were mostly 1.6 to 3 times too large.", "The remaining notes are on the crystal's structure and ground state.", "With spin–orbit coupling a gap in r²SCAN is usually too narrow, so it needn't be nearer the real one than the gap without.", "The magnetic orders were compared without spin–orbit coupling, which is strong on Os, and can change which is lowest.", "r²SCAN can choose the wrong magnetic order, or give one to a crystal that really has none."], "caution": "The crystal's structure or ground state is in some doubt; see the notes after the results.", "values": {"sites": {"Os": {"isomer_shift_mm_per_s": -0.33, "quadrupole_coupling_mm_per_s": -8.96, "Vzz_1e21_V_per_m2": -12.6, "asymmetry": 0.0, "Vzz_axis": "along c", "contact_hyperfine_field_T": null}}}, "structure": {"cell": {"a": 6.118, "c": 5.154}, "sites": [["Rb", "2c", "1/3", "2/3", 0.25], ["Os", "2a", 0, 0, 0], ["O", "6h", 0.8596, 0.7192, 0.25]], "relaxed_in": "r²SCAN", "starting_structure": "a calculated one from the Alexandria database"}, "ground_state": {"method": "r²SCAN", "program": "dft", "energy_above_hull_meV_per_atom": 28, "magnetic_order": "antiferromagnetic"}, "notes_on_the_results": {"notes": ["At Os the calculation gives a contact hyperfine field of size 49.6 T.", "By Löwdin's projections in the DFT code, Os's d orbitals hold 5.85 electrons, and dxy + dx²−y² − (dxz + dyz)/2 − dz² is +0.08, with z along the axis of Vzz. These counts move charge from anions to cations, so they compare only between sites with like neighbours, and to about 0.03 electron. A positive imbalance makes Vzz more positive, but uneven p orbitals, which aren't counted, often outweigh it.", "The remaining notes are on the crystal's structure and ground state.", "Without a U, the gap in r²SCAN of a compound with moments on an open d shell can be several times too narrow."]}, "run_times": {"this_property": ["r²SCAN single point with electric field gradients (20 atoms, 120 k-points, spin-polarised): 36 s on 4 vCPUs (Intel Xeon).", "r²SCAN single point (20 atoms, 120 k-points, spin-polarised): 35 s on 16 vCPUs (Intel Xeon).", "Together these used 12 vCPU-minutes."]}}